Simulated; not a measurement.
{"formula": "KCeSiSe4", "space_group": "P2_1", "property": "Bader charges", "method": {"name": "r²SCAN+rVV10, with Bader's analysis of the density", "program": "our DFT code", "known_error": "In our tests on over 100 crystals, our DFT code's and VASP's mean charges of an element differed by 0.01 e in the median, and by about 0.3 e at most, in perchlorates, where our DFT code's match a calculation with all the electrons."}, "notes": ["A Bader charge is not an oxidation state: in a salt it's usually smaller, and in an alloy it also counts how the atoms share the space.", "Our own script averages the atoms' charges, and gives any maximum of the density on a bond between two like atoms of a non-metal or metalloid to those atoms.", "The remaining notes are on the crystal's structure and ground state.", "r²SCAN leaves the 4f electron of trivalent Ce at the Fermi level, which can make an insulator a metal. A partly filled 4f shell has several states in r²SCAN, and a calculation can end in one that is up to 0.1 eV per atom above the lowest.", "r²SCAN+rVV10 can choose the wrong magnetic order, or give one to a crystal that really has none."], "caution": "The crystal's structure or ground state is in some doubt; see the notes after the results.", "structure": {"cell": {"a": 6.785, "b": 6.959, "c": 8.877, "beta": 107.9}, "sites": [["K", "2a", 0.2357, 0, 0.435], ["Ce", "2a", 0.2668, 0.9863, 0.9449], ["Si", "2a", 0.2868, 0.5202, 0.1862], ["Se", "2a", 0.092, 0.5207, 0.35], ["Se", "2a", 0.092, 0.561, 0.9288], ["Se", "2a", 0.4745, 0.2602, 0.7635], ["Se", "2a", 0.4857, 0.2512, 0.2222]], "relaxed_in": "r²SCAN+rVV10", "starting_structure": "a calculated one from the Open Quantum Materials Database"}, "values": {"mean_charges_e": {"K": 0.84, "Ce": 1.83, "Si": 2.25, "Se": -1.23}, "mean_basin_volumes_Å3": {"K": 22.1, "Ce": 21.2, "Si": 7.8, "Se": 37.1}}, "ground_state": {"method": "r²SCAN+rVV10", "program": "our DFT code", "energy_above_hull_meV_per_atom": 0, "magnetic_order": "ferromagnetic", "kind_of_order_is_decided_in_this_method": false}, "notes_on_the_results": {"notes": ["The remaining notes are on the crystal's structure and ground state.", "The magnetic order is undecided, since the lowest states are too close to rank with confidence.", "Beside the open 4f shell of trivalent Ce, the gap in r²SCAN+rVV10 usually opens at the 4f levels, and one of this size was typically a third of HSE06's in our tests."]}, "run_times": {"this_property": ["Our DFT code, r²SCAN+rVV10 single point with Bader charges (14 atoms, 96 k-points, spin-polarised): 12 min on 16 vCPUs (Intel Xeon)."]}}